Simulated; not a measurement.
{"formula": "NdCoSi3", "space_group": "I4mm", "property": "Raman spectrum", "method": {"name": "harmonic modes at Γ, from force constants by perturbation theory in r²SCAN", "program": "Our DFT code, with our own scripts for the modes and their symmetries", "known_error": "In our tests on 8 metals, half of 23 measured Raman lines were met within 2.1%, but three were 13 to 15% off."}, "notes": ["Only a few kinds of bond are examined in naming a mode's motion, so it may also stretch others.", "The lines' areas aren't calculated.", "The k-points can move a metal's low modes far: in our tests a denser mesh raised one by half in one metal, and made a large imaginary one real in another.", "Our tests of these vibrations against measurement had no crystal with a partly filled 4f shell in the core.", "The remaining notes are on the crystal's structure and ground state.", "Nd is calculated as trivalent, with its 4f electrons held in the core, so their moment and levels are left out. Its PAW file is pslibrary's, regenerated with an added f projector that was set by agreement with VASP."], "caution": "Some of these results are doubtful; see the notes after them.", "values": {"lines_allowed_by_symmetry": 8, "strongest_line_cm-1": null, "strongest_line_percent_of_area": null, "strongest_line_efficiency_1e-9_per_cm_per_sr": null, "total_efficiency_1e-9_per_cm_per_sr": null, "lines": [{"frequency_cm-1": 141, "symmetry": "E", "kinetic_energy_and_motion": "Nd 43%, Si 30%, Co 27%"}, {"frequency_cm-1": 158, "symmetry": "A1", "kinetic_energy_and_motion": "Nd 47%, Co 32%, Si 21%"}, {"frequency_cm-1": 170, "symmetry": "E", "kinetic_energy_and_motion": "Si 78%, Co 22%"}, {"frequency_cm-1": 288, "symmetry": "E", "kinetic_energy_and_motion": "Si 93%"}, {"frequency_cm-1": 292, "symmetry": "B1", "kinetic_energy_and_motion": "Si 100%"}, {"frequency_cm-1": 346, "symmetry": "A1", "kinetic_energy_and_motion": "Si 54%, Co 44%; stretches Co–Si"}, {"frequency_cm-1": 369, "symmetry": "A1", "kinetic_energy_and_motion": "Si 95%; stretches Co–Si"}, {"frequency_cm-1": 376, "symmetry": "E", "kinetic_energy_and_motion": "Si 70%, Co 30%; stretches Co–Si"}], "optical_modes_by_where_symmetry_allows_them": {"Raman": "B1", "Raman and infrared": "3A1 + 4E"}}, "structure": {"cell": {"a": 4.117, "c": 9.574}, "sites": [["Nd", "2a", 0, 0, 0], ["Co", "2a", 0, 0, 0.3427], ["Si", "2a", 0, 0, 0.5776], ["Si", "4b", 0, 0.5, 0.2436]], "relaxed_in": "r²SCAN", "starting_structure": "a calculated one from the Materials Project"}, "ground_state": {"method": "r²SCAN", "program": "our DFT code", "energy_above_hull_meV_per_atom": 0, "magnetic_order_without_4f_moments": "none"}, "notes_on_the_results": {"notes": ["In r²SCAN the crystal has no gap, so any laser would be in resonance.", "A separate calculation of its harmonic spectrum, by frozen waves, found no imaginary mode at its own wavevectors."]}, "run_times": {"this_property": ["Our DFT code, r²SCAN DFPT Γ-point phonons with their ground state (5 atoms, 1,152 k-points): 4.2 min on 16 vCPUs (Intel Xeon)."]}}